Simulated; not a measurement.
{"formula": "CuMg2AlSe4", "space_group": "I-42m", "property": "surface energy and band edges", "of": {"face": "(1 1 0)", "terminations": ["CuAlSe2, with Mg2Se2 at 2.04 Å beneath it as cut", "Mg2Se2, with CuAlSe2 at 2.04 Å beneath it as cut"]}, "method": {"name": "r²SCAN on a slab, with HSE06 for the band edges that are marked so", "program": "dft", "known_error": "In our tests on ten faces, ionisation energies were on average 0.4 eV off in HSE06 and 0.8 in r²SCAN, and up to 1.1 and 1.7 too low (MgO), and seven faces' affinities 0.3 and 0.4 eV off on average, and up to 0.9 and 1.2; the surface energy is untested."}, "notes": ["The cut breaks 4.3 Mg–Se (2.56 Å), 2.1 Al–Se (2.40 Å) and 2.1 Cu–Se (2.46 Å) bonds per nm², for the two new faces together.", "The slab's two sides differ, so its energy and stress are their means, and any pair of numbers is in the order of the terminations.", "The slab is bare and stoichiometric. A learned potential (PET-OMat) chose its cut and starting positions, from which r²SCAN relaxed it, with its middle held. A reconstruction may have been missed.", "The remaining notes are on the crystal's structure and ground state.", "r²SCAN puts Cu's and Ag's filled d levels too high, so such a compound's gap is typically 0.6 to 1.1 eV too narrow, and can close."], "values": {"mean_surface_energy_J_per_m2": 0.51, "ionisation_energy_eV": [5.65, 5.42], "electron_affinity_eV": [3.71, 3.48], "ionisation_energy_hse06_eV": [6.34, 6.15], "electron_affinity_hse06_eV": [3.62, 3.44], "mean_tensile_surface_stress_averaged_over_directions_N_per_m": 0.3, "outer_atoms_move_out_from_slab_middle_A": [{"Se": 0.17, "Al": -0.53, "Cu": -0.57}, {"Se": {"least": 0.02, "greatest": 0.32}, "Mg": -0.45}]}, "structure": {"cell": {"a": 5.767, "c": 11.493}, "sites": [["Cu", "2a", 0, 0, 0], ["Mg", "4d", 0, 0.5, 0.25], ["Al", "2b", 0, 0, 0.5], ["Se", "8i", 0.2457, 0.2457, 0.3844]], "relaxed_in": "r²SCAN", "starting_structure": "a calculated one from the Alexandria database", "slab": {"atoms": 40, "thickness_A": 20.4, "surface_cell": {"a": 7.05, "b": 7.05, "gamma": 109.3}}}, "ground_state": {"method": "r²SCAN", "program": "dft", "energy_above_hull_meV_per_atom": 18, "magnetic_order": "none"}, "run_times": {"this_property": ["The learned potential PET-OMat, first guess at the structure, which DFT may not use (8 atoms): 13 s on 4 vCPUs (Intel Xeon).", "The learned potential PET-OMat, screening and relaxations of candidate slabs, 3 runs (at most 128 atoms): from 84 s (1 face) to 3.4 min (13 faces) on 16 vCPUs, summing to 6.6 min.", "r²SCAN single point, 11 runs: from 9 s (8 atoms, 54 k-points) to 1.9 min (40 atoms, 9 k-points, cell with vacuum) on 4 vCPUs, summing to 8.7 min.", "r²SCAN single point, 2 runs (8 k-points, cell with vacuum): 41 s (48 atoms) and 81 s (64 atoms) on 16 vCPUs (AMD EPYC).", "r²SCAN relaxation in a fixed cell (24 atoms, 9 k-points, cell with vacuum, 5 steps): 37 s on 4 vCPUs (AMD EPYC 9R45).", "r²SCAN relaxation in a fixed cell (40 atoms, 9 k-points, cell with vacuum, 6 steps): 5 s on one H100 GPU.", "r²SCAN relaxation in a fixed cell, 4 runs (cell with vacuum): from 13 s (24 atoms, 9 k-points, 4 steps) to 85 s (64 atoms, 6 k-points, 5 steps) on 16 vCPUs (AMD EPYC), summing to 2.8 min.", "r²SCAN single point with band energies (40 atoms, 9 k-points, bands at 13 k-points, cell with vacuum): 5 s on one H100 GPU.", "r²SCAN single point with band energies (8 atoms, 75 k-points, bands at 1 k-point): 5 s on 4 vCPUs (Intel Xeon 6975P-C).", "r²SCAN single point with band energies, 2 runs (cell with vacuum): 65 s (32 atoms, 16 k-points, bands at 28 k-points) and 2.8 min (64 atoms, 8 k-points, bands at 18 k-points) on 16 vCPUs (AMD EPYC).", "HSE06 single point with band energies (8 atoms, 75 k-points, bands at 2 k-points): 30 s on 16 vCPUs (AMD EPYC).", "HSE06 single point, 3 runs (cell with vacuum): from 2.7 min (24 atoms, 4 k-points) to 79 min (48 atoms, 3 k-points) on 16 vCPUs (AMD EPYC), summing to 86 min.", "Together these used 28 vCPU-hours and 10 s of an H100.", "These runs were for 3 cuts of its faces together."]}}